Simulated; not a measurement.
{"formula": "Sc2RhCuGa4", "space_group": "Amm2", "property": "orbital make-up of the electronic states", "method": {"name": "r²SCAN, with Löwdin's projections of the states", "program": "our DFT code", "known_error": "In our tests on 61 crystals, our DFT code and VASP agreed within 0.05 eV on a centre and 1 point on a share nine times in ten, but another choice of orbitals often changes a share by 10 to 60% of itself, and typically moves a centre by 0.1 eV, or by 0.3 for an early metal's d and 0.7 for a metal's p."}, "notes": ["Our DFT code projects the states on free atoms' orbitals, made orthogonal by Löwdin's method, and our own script averages over energy, so counts and shares are approximate.", "A shell's centre is the mean energy of the middle 80% of its filled states, over all its element's atoms, and its marks are the means around their 10% and 90% points. Its count includes its share of the bonds, so a formally empty shell has one too.", "Energies are from the Fermi level, and states are counted down to −12 eV, or −17 for Sc 3d, Ga 4s and Ga 4p. A shell may have gaps between its marks, so its centre is a mean and needn't be a level. Weight in a distant band can pull a mark far out, and the centre too.", "Densities of states are of both spins, and are converged to about 5%, except beside narrow peaks and in dips. Those at the Fermi level are averaged over about 0.1 eV, so beside a steep edge they take in its tail.", "The rest of the states lies in shells that aren't named, such as most elements' outer s, or in no orbital, as between the atoms. Most metals' empty p shells aren't projected on, so their neighbours' counts and shares take in part of that weight.", "The d shell of Sc is wide enough to take in part of the neighbours' states, so its weight in the filled states and at the Fermi level can be too high."], "values": {"filled_shells": {"Sc 3d": {"electrons_per_atom": 1.8, "centre_eV": -1.98, "lower_mark_eV": -6.0, "upper_mark_eV": -0.2}, "Rh 4d": {"electrons_per_atom": 8.4, "centre_eV": -2.73, "lower_mark_eV": -4.5, "upper_mark_eV": -1.2}, "Cu 3d": {"electrons_per_atom": 9.6, "centre_eV": -3.68, "lower_mark_eV": -4.4, "upper_mark_eV": -2.7}, "Ga 4s": {"electrons_per_atom": 1.1, "centre_eV": -6.88, "lower_mark_eV": -9.5, "upper_mark_eV": -2.3}, "Ga 4p": {"electrons_per_atom": 2.4, "centre_eV": -3.23, "lower_mark_eV": -7.5, "upper_mark_eV": -0.6}}, "states_at_the_fermi_level_per_eV_per_atom": 0.38, "mean_states_per_eV_per_atom_in_ranges_from_the_fermi_level": {"−1.5 to 0 eV": 0.55, "−0.3 to 0 eV": 0.45, "0 to 0.3 eV": 0.34, "0 to 1.5 eV": 0.39}, "shares_at_the_fermi_level_percent": {"Sc 3d": 45, "Ga 4p": 32, "Rh 4d": 11, "Ga 4s": 3, "Cu 3d": 3, "the rest": 6}, "states_at_the_fermi_level_per_eV_per_atom_of_its_element": {"Sc 3d": 0.69, "Rh 4d": 0.33, "Cu 3d": 0.081, "Ga 4s": 0.025, "Ga 4p": 0.24}}, "structure": {"cell": {"a": 6.494, "b": 4.118, "c": 9.677}, "sites": [["Sc", "2a", 0, 0, 0], ["Sc", "2b", 0.5, 0, 0.1598], ["Rh", "2a", 0, 0, 0.2842], ["Cu", "2b", 0.5, 0, 0.8738], ["Ga", "4c", 0.2032, 0, 0.7106], ["Ga", "4c", 0.3043, 0, 0.4472]], "relaxed_in": "r²SCAN", "starting_structure": "a calculated one from the Open Quantum Materials Database"}, "ground_state": {"method": "r²SCAN", "program": "our DFT code", "energy_above_hull_meV_per_atom": 1, "magnetic_order": "none"}, "notes_on_the_results": {"notes": ["Within 1.5 eV of the Fermi level the density of states, per eV and atom and averaged over about 0.1 eV, is highest (0.76) at the upper end of that range. Within 1.5 eV of the Fermi level it is lowest (0.30) at +0.45 eV."]}, "run_times": {"this_property": ["Our DFT code, r²SCAN single point with density of states (8 atoms, 486 k-points, 2,890-point k-mesh for the density of states): 41 s on 16 vCPUs (AMD EPYC)."]}}